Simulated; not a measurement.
{"formula": "K3Ca2PaSe6", "space_group": "C2/m", "property": "spin–orbit splittings at the band edges", "method": {"name": "r²SCAN with spin–orbit coupling", "program": "dft", "known_error": "In our tests on 11 semiconductors with no atom heavier than tellurium, r²SCAN's split-off energies were typically 5% under the measured ones (in Carrier and Wei, arXiv:cond-mat/0403409), while its gaps are usually too narrow, and its spin splittings have had only one test against measurement (Sakano et al., arXiv:1205.3005)."}, "notes": ["The bands, and so the gap, were made self-consistent with spin–orbit coupling, with no atom moved.", "The crystal has an inversion, which with time reversal keeps every level twofold, so no band's spins are split.", "Coordinates of k are in the reciprocal axes of the conventional cell.", "The remaining notes are on the crystal's structure and ground state.", "Few compounds of Pa have been made, so a missing competing phase is likelier than usual.", "The gap in r²SCAN+rVV10 is typically 20 to 30% too narrow, by our tests.", "With spin–orbit coupling a gap in r²SCAN+rVV10 is usually too narrow, so it needn't be nearer the real one than the gap without."], "structure": {"cell": {"a": 7.34, "b": 12.706, "c": 7.909, "beta": 108}, "sites": [["K", "2a", 0, 0, 0], ["K", "4g", 0, 0.328, 0], ["Ca", "4h", 0, 0.1661, 0.5], ["Pa", "2d", 0, 0.5, 0.5], ["Se", "4i", 0.2555, 0, 0.7095], ["Se", "8j", 0.2272, 0.3421, 0.7082]], "relaxed_in": "r²SCAN+rVV10", "starting_structure": "a calculated one from the Alexandria database"}, "values": {"r²SCAN_gap_without_the_coupling_eV": 2.08, "r²SCAN_gap_with_the_coupling_eV": 1.92, "valence_top_at": "Γ", "conduction_bottom_at": "zone-boundary point k = (0, 0, 0.5)", "valence_spin_splitting_meV": 0, "valence_spin_splitting_coefficient_α_eV_Å": 0, "conduction_spin_splitting_meV": 0, "conduction_spin_splitting_coefficient_α_eV_Å": 0}, "ground_state": {"method": "r²SCAN+rVV10", "program": "dft", "energy_above_hull_meV_per_atom": 0, "magnetic_order": "none"}, "notes_on_the_results": {"notes": ["Without the coupling, neither edge is a threefold level that lies clear of the other bands, so no split-off energy is given."]}, "run_times": {"this_property": ["r²SCAN single point, 2 runs (12 atoms): 16 s (3×3×3 k-mesh) and 23 s (5×5×5 k-mesh) on 4 vCPUs (Intel Xeon).", "r²SCAN single point with band energies (12 atoms, 3×3×3 k-mesh, bands at 70 k-points): 7 s on 16 vCPUs (AMD EPYC).", "r²SCAN single point with band energies, 2 runs (12 atoms, 3×3×3 k-mesh): 31 s (bands at 30 k-points) and 43 s (bands at 45 k-points) on 4 vCPUs (Intel Xeon).", "r²SCAN+SOC single point with band energies (12 atoms, 3×3×3 k-mesh, with a search for the band edges over many further k-points): 20 s on 16 vCPUs (Intel Xeon).", "Together these used 15 vCPU-minutes."]}}